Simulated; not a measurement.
{"formula": "ZnFe(CO3)2", "space_group": "P-1", "property": "dielectric response", "method": {"name": "r²SCAN+U (U = 2.5 eV on Fe) finite displacements for the vibrations and the Born charges, by forces and Berry phases, and HSE06 perturbation theory for the electronic permittivity, at 0 K, in its magnetic order", "program": "dft", "known_error": "In our tests of this method on magnetic insulators in which HSE06 gave a value, most of them with a U, the electronic permittivity was typically 5% from the measured one (12 crystals, whose mean errors reached 10%), and the static one typically 7% (15, many measured at room temperature, whose mean errors reached 21%)."}, "notes": ["Perturbation theory here doesn't take r²SCAN with spin, so the electronic permittivity is HSE06's, on the same structure.", "The indices and the reflectance, at normal incidence, hold well below the gap and above the vibrations, and the polarisability is by Clausius and Mossotti's relation. A single permittivity is a mean over directions, and the single index and the reflectance follow from the mean electronic permittivity. The principal indices are listed lowest first, and the birefringence is their spread.", "Tensors have x along a and y in the plane of a and b, and a Born tensor is that of the atom at its site's listed position, with a row for each direction of the field. An element's sites are numbered in the structure's order.", "The listed frequencies are harmonic, at Γ and transverse, with each degenerate set given once. Stability away from Γ wasn't calculated.", "The remaining notes are on the crystal's structure and ground state.", "The crystal's structure is within 0.1 Å of space group R-3.", "In our tests on oxides, the gap in r²SCAN with a U missed measured ones by 0.5 eV on average, and was about as often too wide as too narrow.", "r²SCAN+U can choose the wrong magnetic order, or give one to a crystal that really has none.", "With a U, an order of the d orbitals can distort a crystal far more than it really does."], "structure": {"cell": {"a": 4.652, "b": 4.683, "c": 5.722, "alpha": 90.5, "beta": 113.71, "gamma": 119.7}, "sites": [["Zn", "1a", 0, 0, 0], ["Fe", "1g", 0, 0.5, 0.5], ["C", "2i", 0.4957, 0.7489, 0.245], ["O", "2i", 0.2233, 0.474, 0.2472], ["O", "2i", 0.2267, 0.2481, 0.7546], ["O", "2i", 0.4904, 0.0206, 0.2451]], "relaxed_in": "r²SCAN+U (U = 2.5 eV on Fe)", "starting_structure": "a calculated one, made by putting other elements into a structure from the Materials Project or the Crystallography Open Database and relaxing it with the learned potential PET-OMat"}, "values": {"static_permittivity": 8.48, "electronic_permittivity": 3.14, "ionic_permittivity": 5.34, "refractive_index": 1.77, "principal_refractive_indices": [1.624, 1.838, 1.846], "birefringence": 0.223, "reflectance_below_the_gap": 0.078, "electronic_polarisability_Å3_per_formula_unit": 9.51, "static_permittivity_tensor": [[9.1, 0.01, -0.28], [0.01, 8.99, -0.04], [-0.28, -0.04, 7.34]], "electronic_permittivity_tensor": [[3.41, 0, -0.01], [0, 3.38, 0.01], [-0.01, 0.01, 2.64]], "born_charges_e": [{"site": "Zn", "mean": 2.51, "tensor": [[2.57, 0.23, 0], [-0.25, 2.57, 0], [0.01, 0, 2.38]]}, {"site": "Fe", "mean": 2.43, "tensor": [[2.55, -0.21, -0.09], [0.25, 2.41, -0.05], [-0.07, -0.04, 2.34]]}, {"site": "C", "mean": 2.38, "tensor": [[3.41, 0, -0.02], [0.01, 3.36, 0], [-0.01, -0.02, 0.37]]}, {"site": "O1", "mean": -1.63, "tensor": [[-1.68, -0.63, 0.29], [-0.63, -2.3, -0.12], [0.21, -0.09, -0.92]]}, {"site": "O2", "mean": -1.62, "tensor": [[-2.71, 0.02, 0.01], [0.03, -1.25, 0.3], [0.01, 0.22, -0.89]]}, {"site": "O3", "mean": -1.6, "tensor": [[-1.57, 0.6, -0.23], [0.58, -2.3, -0.16], [-0.18, -0.09, -0.92]]}], "infrared_active_frequencies_cm-1": [164, 170, 178, 202, 206, 235, 293, 307, 347, 734, 737, 848, 1095, 1401, 1415], "permittivity_that_each_adds": [1.0, 0.35, 0.6, 0.65, 0.68, 0.04, 0.6, 0.59, 0.22, 0.01, 0.01, 0.04, 0.0, 0.28, 0.28], "other_optical_frequencies_cm-1": [169, 201, 281, 289, 308, 400, 710, 724, 855, 1095, 1380, 1420], "highest_polar_longitudinal_frequency_cm-1": 1584}, "ground_state": {"method": "r²SCAN+U", "program": "dft", "energy_above_hull_meV_per_atom": 0, "magnetic_order": "antiferromagnetic"}, "notes_on_the_results": {"notes": ["Of the 5.34 that the ions add to the mean permittivity, 1.00 comes from the vibration at 164 cm⁻¹ (kinetic energy 42% O, 40% Zn and 14% Fe), 0.68 from that at 206 cm⁻¹ (54% O and 35% Fe) and 0.65 from that at 202 cm⁻¹ (55% O and 37% Fe). The polar vibrations' mean frequency, weighted by what each adds and taken over inverse squares, is 214 cm⁻¹.", "The lowest optical vibration's kinetic energy is 42% O, 40% Zn and 14% Fe, and the highest one's 75% C and 25% O.", "The structure's symmetry forbids piezoelectricity.", "For comparison, the crystal was relaxed again and calculated wholly in PBEsol, with a U of 3.5 eV on Fe. Its volume there is 0.6% smaller. Its gap on the k-mesh is then 3.07 eV. That gives a mean electronic permittivity of 3.56 and a static one of 9.24, with the lowest vibration at 158 cm⁻¹. That relaxation, and any run in PBEsol with phonons or Berry phases, count in this record's times, but not in its values.", "The remaining notes are on the crystal's structure and ground state.", "The crystal's relaxation began in space group R-3 with 10 atoms in the primitive cell, and didn't keep that symmetry."]}, "run_times": {"this_property": ["r²SCAN+U finite-difference Γ-point phonons with their ground state (20 atoms, 54 k-points, spin-polarised): 12 min on 16 vCPUs (AMD EPYC).", "r²SCAN+U single point with Berry-phase polarisation, 31 runs (20 atoms, 60 k-points, spin-polarised): 14 to 29 s each on 16 vCPUs (AMD EPYC), summing to 12 min.", "HSE06 single point (20 atoms, 18 k-points, spin-polarised): 4.2 min on 16 vCPUs (AMD EPYC).", "HSE06 DFPT permittivity and Born charges with their ground state (20 atoms, 18 k-points, further k-points of its own for the field's response, spin-polarised): 3.9 min on 16 vCPUs (AMD EPYC).", "PBEsol+U single point, 4 runs (20 atoms, spin-polarised): from 10 s (32 k-points, light settings) to 30 s (54 k-points) on 4 vCPUs (AMD EPYC), summing to 72 s.", "PBEsol+U single point (20 atoms, 224 k-points, spin-polarised): 19 s on 16 vCPUs (AMD EPYC).", "PBEsol+U search for the lowest filling of the orbitals, 2 runs (20 atoms, 18 k-points, spin-polarised, light settings): 6 to 32 s each on 4 vCPUs (AMD EPYC).", "PBEsol+U relaxation (20 atoms, 54 k-points, spin-polarised, 6 steps): 15 s on 16 vCPUs (AMD EPYC).", "PBEsol+U single point with band energies, 3 runs (20 atoms, 224 k-points, spin-polarised): from 18 s (bands at 15 k-points) to 40 s (bands at 200 k-points) on 16 vCPUs (AMD EPYC), summing to 79 s.", "PBEsol+U DFPT Γ-point phonons, permittivity and Born charges with their ground state (20 atoms, 54 k-points, spin-polarised): 19 min on 16 vCPUs (AMD EPYC).", "Together these used 14 vCPU-hours."]}}